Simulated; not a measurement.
{"formula": "TbZn", "space_group": "Pm-3m", "property": "magnetic moments under pressure", "method": {"name": "r²SCAN, from cells of slightly less and more volume with the shape and atoms relaxed, at 0 K", "program": "our DFT code", "known_error": "In our tests of r²SCAN on three strongly magnetic metals, the net moment's fall with pressure was within 12% of the measured one in two of them, but three times too small in YFe₂, and in 29 crystals whose d ln m/d ln V was 1 or more, another meta-GGA found no magnetic order in half, and typically differed by a factor of two in the rest; none of those tests used our PAW files with 4f in the core."}, "notes": ["The remaining notes are on the crystal's structure and ground state.", "Tb is calculated as trivalent, with its 4f electrons held in the core, so their moment and levels are left out. Its PAW file is pslibrary's, regenerated with an added f projector that was set by agreement with VASP."], "caution": "The crystal's structure or ground state is in some doubt; see the notes after the results.", "structure": {"cell": {"a": 3.561}, "sites": [["Tb", "1a", 0, 0, 0], ["Zn", "1b", 0.5, 0.5, 0.5]], "relaxed_in": "r²SCAN", "starting_structure": "a measured one from the Crystallography Open Database"}, "values": {"log_moment_slope_with_log_volume": null, "hydrostatic_bulk_modulus_GPa": 63.6}, "ground_state": {"method": "r²SCAN", "program": "our DFT code", "energy_above_hull_meV_per_atom": 0, "magnetic_order_without_4f_moments": "ferromagnetic", "kind_of_order_is_decided_in_this_method": false}, "notes_on_the_results": {"notes": ["With 2% less and more volume (steps of 0.02 in ln V), and the shape and atoms relaxed, in the same magnetic order, the pressure changes by +1.32 and −1.22 GPa, which is a bulk modulus of 63.6 GPa.", "The remaining notes are on the crystal's structure and ground state.", "The magnetic order is undecided, since the lowest states are too close to rank with confidence. DFT often gives a metal weak moments, outside its 4f shells, that the real one lacks, so this one's may not be real."]}, "run_times": {"this_property": ["Our DFT code, r²SCAN relaxation in a fixed cell, 3 runs (2 atoms, 4,394 k-points, spin-polarised, 1 step): 11 to 14 s each on 4 vCPUs (AMD EPYC), summing to 38 s."]}}